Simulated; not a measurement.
{"formula": "Ba3CrTa2O9", "space_group": "C2/m", "property": "effective masses", "method": {"name": "r²SCAN+U without spin–orbit coupling or phonons, as the bare bands' conductivity masses, averaged over each edge's carriers at 300 K", "program": "The DFT code and BoltzTraP2 26.3.1"}, "notes": ["A carrier's mass is the harmonic mean over directions.", "The distance to the next band is the least at one k-point, among the states within 0.1 eV of the edge.", "The masses are averaged over magnetic domains.", "Spin–orbit coupling on its heavy atoms can change the masses markedly.", "The moments are held in their order, which a real crystal may have lost at 300 K. Another order, even of nearly the same energy, can halve or double a heavy mass.", "Values are capped at 50 mₑ. A heavier mass is only rough, and the interpolation's noise can make it far too light.", "These masses can depend strongly on the U, and with the same U two codes differed by a quarter in one of our tests. Real carriers in such a crystal may hop as small polarons, which are left out.", "The remaining notes are on the crystal's structure and ground state.", "In our tests on oxides, the gap in r²SCAN with a U missed measured ones by 0.5 eV on average, and was about as often too wide as too narrow.", "r²SCAN+U can choose the wrong magnetic order, or give one to a crystal that really has none.", "With a U, an order of the d orbitals can distort a crystal far more than it really does."], "caution": "Some of these results are doubtful; see the notes after them.", "values": {"electron_mass_mₑ": 1.6, "electron_masses_by_direction_mₑ": {"normal to the bc plane": 1.0, "along b": 1.5, "along c": 4.0}, "electron_density_of_states_mass_mₑ": 1.8, "effective_density_of_conduction_states_at_300_K_per_cm3": 6e+19, "distance_to_the_next_conduction_band_of_its_spin_eV": 0.06, "hole_mass_mₑ": 32, "hole_masses_by_direction_mₑ": {"at 4° from the normal to the bc plane": 19, "along b": 34, "at 4° from c": "over 50"}, "hole_density_of_states_mass_mₑ": 16, "effective_density_of_valence_states_at_300_K_per_cm3": 1.5e+21, "distance_to_the_next_valence_band_of_its_spin_eV": 0.98}, "structure": {"cell": {"a": 10.263, "b": 5.708, "c": 7.174, "beta": 93.49}, "sites": [["Ba", "2a", 0, 0, 0], ["Ba", "4i", 0.3308, 0, 0.6629], ["Cr", "2c", 0, 0, 0.5], ["Ta", "4i", 0.3385, 0, 0.1735], ["O", "2b", 0, 0.5, 0], ["O", "4e", 0.25, 0.25, 0], ["O", "4i", 0.1892, 0, 0.3179], ["O", "8j", 0.0769, 0.2537, 0.6778]], "relaxed_in": "r²SCAN+U (U = 1 eV on Cr)", "starting_structure": "a calculated one from the Open Quantum Materials Database"}, "ground_state": {"method": "r²SCAN+U", "program": "dft", "energy_above_hull_meV_per_atom": 14, "magnetic_order": "antiferromagnetic"}, "notes_on_the_results": {"notes": ["Holes: 18.8 mₑ at 4° from the normal to the bc plane, 34.3 along b and 97 at 4° from c, with a harmonic mean of 32.4. Their density-of-states mass, with all bands and valleys, is 15.6 mₑ. At the edge's own wavevector, the next band of its spin lies 1.00 eV lower. Among the states within 0.1 eV of the edge, that vertical distance falls to about 0.98 eV.", "The gap of these bands, 1.22 eV, is well under HSE06's, 2.33, but HSE06 can overstate the gaps of such compounds, so either may be the nearer.", "The magnetic cell is twice as large as the crystal's primitive cell. That folds the bands, so the next band can be the same one, brought from another wavevector.", "The remaining notes are on the crystal's structure and ground state.", "The crystal's relaxation began in space group P-3m1 with 15 atoms in the primitive cell, and didn't keep that symmetry.", "The lowest calculated mixture of competing phases rests on the fitted energy of Cr, with which that metal's compounds are usually off by 0.1 eV for each of its atoms, and seldom by over 0.3. Alloys and other metal-rich compounds of Cr are left out in r²SCAN+U, and one of them might lower the mixture."], "on_the_method": {"known_error": "We have no test on magnets or on bands as narrow as its holes', whose masses depend strongly on the functional and the U, and whose real carriers often hop as small polarons."}}, "run_times": {"this_property": ["r²SCAN+U single point with band energies, 6 runs (30 atoms, 120 k-points, spin-polarised): from 41 s (bands at 1 k-point) to 3.1 min (bands at 302 k-points) on 16 vCPUs (AMD EPYC), summing to 13 min.", "BoltzTraP2, band interpolation and Boltzmann transport (30 atoms, 10 bands, 591 irreducible k-points): 10 s on 4 vCPUs (AMD EPYC).", "Together these used 3.5 vCPU-hours."]}}